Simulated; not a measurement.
{"material": "amorphous La₀.₇B₀.₃O₁.₅ on GaAs", "family": "amorphous insulators on silicon, germanium and other cubic channels", "design": {"channel": "GaAs", "host": "La", "guest": "B", "share": 0.3, "nitrogen": 0}, "what": "one cell of amorphous La₀.₇B₀.₃O₁.₅", "formula": "La28B12O60", "method": "Quenched from the melt with the learned potential PET-MAD, which also gave the vibrations, and relaxed with its cell in r²SCAN (our DFT code). The gap with vibrations is from one snapshot, so its difference from the gap at rest is noisy. A gap is at Γ. It passes over one filled level for every 20 anions, and up to as many empty ones that are spread over fewer than ten atoms. The optical permittivity is from r²SCAN in VASP.", "check_against_measurements": {"summary": "This method failed its check, against internal photoemission from one group on 12 channels and photoemission from seven groups on silicon. Between channels, a change in the insulator's conduction edge over the channel's valence edge was 0.68 eV off (root mean square), where 0.5 was allowed and predicting no change gives 0.70. A change of insulator was 0.69 eV off for electrons, against 0.64, and 0.87 for holes, against 0.92. Without silica, both were about twice as far off as predicting no change. Against internal photoemission, the conduction edges of insulators other than silica lay 0.5 eV too low on silicon, on average, and 0.5 eV too high on germanium. Barriers for holes were 0.7 eV too high on average, and Al₂O₃'s and HfO₂'s on silicon 0.9 to 2.3 eV too high. Nine of the alloy channels weren't compared, SiGe among them. The channel's gap, which the barrier for electrons subtracts, is unchecked, as are the density, the permittivity and the bonds.", "properties": {}}, "caveats": ["By our own rule, a cell is partly crystallised if its cations' strongest Bragg peak is over half a perfect crystal's. Glassy ones have 0.15 to 0.4 of it, and some lie between.", "The hybrid's gaps of these glasses can miss those of real films by about 2 eV either way. Silica's is 9.9 eV against a measured 8.9 (Afanas'ev and Stesmans, 2000)."], "quench_ps": 13.8, "partly_crystallised": false, "density_g_cm3": 5.529, "optical_permittivity_zz": 3.74, "gap_ev": {"r2scan": 3.997, "hse06": 5.008, "dielectric_dependent_pbe0": 5.901, "dielectric_dependent_pbe0_with_vibrations": 5.725}, "cations": {"B": {"anions_around": 3.0, "median_bond_angstrom": 1.382}, "La": {"anions_around": 7.179, "median_bond_angstrom": 2.533}}, "largest_force_left_ev_angstrom": 0.617, "structure_from_learned_potential": {"lattice_angstrom": [[11.584, 0.0, 0.0], [0.0, 11.584, 0.0], [0.0, 0.0, 11.584]], "sites_fractional": [["B", 0.4207, 0.5186, 0.6283], ["O", 0.9942, 0.9001, 0.1003], ["O", 0.8402, 0.8116, 0.862], ["La", 0.975, 0.8022, 0.3031], ["B", 0.911, 0.9771, 0.1316], ["La", 0.6909, 0.6536, 0.3028], ["La", 0.3692, 0.1842, 0.3325], ["La", 0.6424, 0.3486, 0.3655], ["O", 0.1238, 0.9246, 0.421], ["O", 0.5566, 0.8371, 0.8909], ["O", 0.1504, 0.5618, 0.5504], ["La", 0.1875, 0.0276, 0.5995], ["O", 0.2371, 0.2166, 0.6726], ["La", 0.1632, 0.0331, 0.0731], ["O", 0.2653, 0.4616, 0.8804], ["La", 0.5124, 0.2667, 0.0075], ["La", 0.2038, 0.2676, 0.8585], ["O", 0.6096, 0.7917, 0.1724], ["B", 0.7535, 0.8091, 0.5214], ["La", 0.5316, 0.7253, 0.7151], ["O", 0.373, 0.6293, 0.623], ["O", 0.3486, 0.426, 0.6335], ["La", 0.3762, 0.4771, 0.2282], ["O", 0.8692, 0.6768, 0.198], ["La", 0.7037, 0.4528, 0.7515], ["B", 0.1515, 0.2994, 0.1318], ["O", 0.8884, 0.3965, 0.8164], ["O", 0.7056, 0.9888, 0.4264], ["La", 0.4382, 0.2379, 0.6481], ["B", 0.8769, 0.4174, 0.4497], ["B", 0.3509, 0.5236, 0.9299], ["O", 0.5266, 0.2356, 0.4695], ["La", 0.1981, 0.7323, 0.0572], ["O", 0.9709, 0.5846, 0.7803], ["B", 0.1673, 0.9656, 0.3189], ["B", 0.7833, 0.0062, 0.5123], ["O", 0.4966, 0.027, 0.2998], ["La", 0.9602, 0.173, 0.3544], ["O", 0.7707, 0.1553, 0.8176], ["O", 0.5458, 0.5219, 0.3283], ["La", 0.8778, 0.2513, 0.0013], ["O", 0.645, 0.7752, 0.5479], ["O", 0.0396, 0.2568, 0.1542], ["O", 0.8138, 0.4868, 0.3752], ["O", 0.028, 0.9854, 0.7439], ["La", 0.2336, 0.719, 0.463], ["La", 0.9355, 0.2078, 0.6885], ["O", 0.8332, 0.3752, 0.5513], ["O", 0.8924, 0.9944, 0.2493], ["O", 0.0607, 0.1767, 0.5293], ["O", 0.354, 0.084, 0.5133], ["O", 0.144, 0.7905, 0.628], ["La", 0.5084, 0.9562, 0.5056], ["O", 0.4039, 0.8183, 0.4098], ["O", 0.0164, 0.1985, 0.8841], ["La", 0.8724, 0.6592, 0.9884], ["B", 0.9776, 0.4647, 0.7761], ["O", 0.6789, 0.5436, 0.1054], ["O", 0.3557, 0.642, 0.9004], ["O", 0.11, 0.6586, 0.2964], ["O", 0.1775, 0.4116, 0.1529], ["O", 0.8431, 0.0393, 0.0569], ["O", 0.5378, 0.5092, 0.6447], ["O", 0.8034, 0.906, 0.5841], ["O", 0.984, 0.3795, 0.4047], ["O", 0.8572, 0.4488, 0.0742], ["La", 0.0023, 0.5029, 0.2229], ["O", 0.8254, 0.7545, 0.4474], ["B", 0.1088, 0.9483, 0.8273], ["B", 0.7381, 0.4538, 0.0582], ["O", 0.7746, 0.2211, 0.2677], ["La", 0.68, 0.0539, 0.2208], ["O", 0.3944, 0.189, 0.866], ["La", 0.4229, 0.8604, 0.217], ["O", 0.2336, 0.226, 0.0822], ["O", 0.1969, 0.0249, 0.8533], ["O", 0.1708, 0.081, 0.2915], ["La", 0.4123, 0.9836, 0.8648], ["O", 0.8418, 0.1031, 0.5324], ["O", 0.3643, 0.6716, 0.1508], ["La", 0.1928, 0.5995, 0.7362], ["O", 0.0725, 0.4085, 0.7308], ["O", 0.4308, 0.4769, 0.0049], ["O", 0.1962, 0.8868, 0.2339], ["O", 0.6923, 0.3713, 0.985], ["La", 0.7181, 0.9621, 0.9], ["O", 0.4935, 0.2988, 0.2106], ["O", 0.4191, 0.8911, 0.6852], ["B", 0.6583, 0.1667, 0.776], ["O", 0.5967, 0.0701, 0.7463], ["O", 0.1042, 0.839, 0.8725], ["La", 0.9589, 0.7963, 0.7033], ["O", 0.3195, 0.9195, 0.0395], ["O", 0.6596, 0.6102, 0.8512], ["O", 0.593, 0.0801, 0.0273], ["La", 0.5406, 0.6684, 0.0143], ["O", 0.2916, 0.3626, 0.3734], ["O", 0.0512, 0.6149, 0.0381], ["La", 0.1669, 0.3678, 0.5276], ["O", 0.6089, 0.2744, 0.7708]]}, "structure_after_r2scan": {"lattice_angstrom": [[12.075, 0.172, -0.123], [0.172, 11.592, 0.076], [-0.123, 0.076, 10.688]], "sites_fractional": [["B", 0.4011, 0.5107, 0.6434], ["O", 0.0079, 0.9065, 0.0793], ["O", 0.8577, 0.8174, 0.8382], ["La", 0.9361, 0.8134, 0.3107], ["B", 0.9192, 0.9773, 0.099], ["La", 0.6757, 0.6462, 0.3148], ["La", 0.3698, 0.1678, 0.284], ["La", 0.6447, 0.3349, 0.3545], ["O", 0.0967, 0.9196, 0.4128], ["O", 0.5597, 0.8426, 0.8616], ["O", 0.1428, 0.5567, 0.5096], ["La", 0.2183, 0.0189, 0.5934], ["O", 0.2374, 0.2119, 0.6816], ["La", 0.1581, 0.0594, 0.0568], ["O", 0.2438, 0.5223, 0.9327], ["La", 0.5317, 0.2896, 0.9888], ["La", 0.2203, 0.3128, 0.8661], ["O", 0.5775, 0.7671, 0.1681], ["B", 0.7332, 0.8019, 0.5433], ["La", 0.4584, 0.7659, 0.6653], ["O", 0.3598, 0.6124, 0.5884], ["O", 0.321, 0.4357, 0.6869], ["La", 0.3814, 0.4721, 0.2481], ["O", 0.8403, 0.6915, 0.1931], ["La", 0.706, 0.4486, 0.7312], ["B", 0.1397, 0.3123, 0.1766], ["O", 0.8968, 0.401, 0.8115], ["O", 0.7394, 0.0052, 0.4202], ["La", 0.4292, 0.2597, 0.6252], ["B", 0.8611, 0.4006, 0.4618], ["B", 0.3527, 0.5513, 0.9292], ["O", 0.563, 0.206, 0.475], ["La", 0.1659, 0.7158, 0.0768], ["O", 0.9694, 0.5846, 0.7488], ["B", 0.1514, 0.9607, 0.3106], ["B", 0.7984, 0.9906, 0.528], ["O", 0.5204, 0.0193, 0.2926], ["La", 0.9587, 0.157, 0.3584], ["O", 0.7743, 0.1643, 0.7855], ["O", 0.5446, 0.5108, 0.3467], ["La", 0.8817, 0.2588, 0.0101], ["O", 0.6285, 0.7682, 0.5309], ["O", 0.0311, 0.2718, 0.1692], ["O", 0.8024, 0.4847, 0.3924], ["O", 0.0841, 0.9639, 0.7715], ["La", 0.2245, 0.7177, 0.4243], ["La", 0.9647, 0.2001, 0.7023], ["O", 0.811, 0.3412, 0.5557], ["O", 0.8915, 0.9977, 0.2239], ["O", 0.0685, 0.1737, 0.5282], ["O", 0.3602, 0.0982, 0.4854], ["O", 0.1692, 0.7857, 0.6175], ["La", 0.5371, 0.0042, 0.5088], ["O", 0.3991, 0.837, 0.4477], ["O", 0.0515, 0.2012, 0.9044], ["La", 0.8809, 0.6475, 0.956], ["B", 0.9787, 0.4657, 0.7595], ["O", 0.6606, 0.5172, 0.1222], ["O", 0.3816, 0.6495, 0.8621], ["O", 0.075, 0.6869, 0.277], ["O", 0.1617, 0.4003, 0.2571], ["O", 0.8508, 0.0361, 0.0142], ["O", 0.511, 0.4851, 0.6586], ["O", 0.7558, 0.9047, 0.6138], ["O", 0.965, 0.367, 0.4218], ["O", 0.848, 0.4538, 0.0866], ["La", 0.9806, 0.5115, 0.2459], ["O", 0.8237, 0.7524, 0.4889], ["B", 0.1381, 0.8813, 0.8491], ["B", 0.7357, 0.4519, 0.0607], ["O", 0.7763, 0.2225, 0.224], ["La", 0.6876, 0.0523, 0.1949], ["O", 0.3942, 0.2112, 0.8717], ["La", 0.4138, 0.8594, 0.2331], ["O", 0.2233, 0.2624, 0.1076], ["O", 0.2284, 0.9069, 0.926], ["O", 0.1482, 0.078, 0.2844], ["La", 0.4301, 0.0074, 0.8992], ["O", 0.896, 0.0363, 0.561], ["O", 0.323, 0.666, 0.2092], ["La", 0.1811, 0.6067, 0.7223], ["O", 0.0735, 0.4068, 0.7202], ["O", 0.4336, 0.4882, 0.9971], ["O", 0.2066, 0.8865, 0.2333], ["O", 0.707, 0.3738, 0.9677], ["La", 0.722, 0.9577, 0.8534], ["O", 0.499, 0.2957, 0.2013], ["O", 0.3898, 0.9483, 0.6941], ["B", 0.6632, 0.1769, 0.75], ["O", 0.6031, 0.0825, 0.7157], ["O", 0.0975, 0.7693, 0.8567], ["La", 0.9693, 0.8195, 0.6763], ["O", 0.3471, 0.0356, 0.1012], ["O", 0.704, 0.6014, 0.8601], ["O", 0.6008, 0.0847, 0.9979], ["La", 0.5609, 0.6625, 0.9831], ["O", 0.3455, 0.3432, 0.4196], ["O", 0.0389, 0.5814, 0.0508], ["La", 0.1679, 0.3626, 0.5061], ["O", 0.6066, 0.2806, 0.759]]}, "run_times": ["r²SCAN and HSE06 on the channel's crystal in our DFT code (8 atoms): 46 s on 16 vCPUs (Intel Xeon).", "melt, quench and vibrations of the glass with PET-MAD, 6 runs (100 atoms): 1,218 to 2,133 s each on 4 vCPUs (AMD EPYC, Intel Xeon).", "r²SCAN relaxation of the glass in our DFT code, 6 runs (100 atoms): 133 to 934 s each on 16 vCPUs (AMD EPYC, Intel Xeon).", "levels of the glass in our DFT code, once with HSE06 and twice with dielectric-dependent PBE0, 6 runs (100 atoms): 219 to 405 s each on 16 vCPUs (AMD EPYC, Intel Xeon).", "melt and quench of the insulator on the channel with PET-MAD, 10 runs (225 atoms): 486 to 1,730 s each on 16 vCPUs (AMD EPYC, Intel Xeon).", "r²SCAN relaxation of the stack in our DFT code, 10 runs (225 atoms): 354 to 551 s each on 16 vCPUs (AMD EPYC)."]}